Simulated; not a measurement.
{"formula": "Au3ScO6", "space_group": "P-1", "property": "point defect", "of": {"defect": "Hf on Sc's site"}, "method": {"name": "r²SCAN supercell at one k-point, searched from several starting structures in PBEsol, relaxed in VASP, given its energies by single points in our DFT code, corrected for its size, and set against HSE06's band edges", "program": "VASP 6.6.1 for the supercells' structures, with our DFT code for their energies, our DFT code for the band edges and the permittivity, and pydefect 0.10.1 for the correction", "known_error": "Twenty donors' levels were 0.15 eV from measured ones on average, but the seven deeper than 0.1 eV were 0.4 off and the worst 1.4; formation energies were 0.5 eV off for Schottky and Frenkel pairs, nearly all in halides, and a like calculation of neutral oxygen vacancies was 0.8 eV off. All those tests but the oxygen vacancies' had VASP's energies for the supercells, and not our DFT code's. The cells weren't relaxed again in our DFT code, which would usually change the energies only slightly."}, "notes": ["Charges from +1 to −1 were calculated, in a supercell of 60 atoms whose images lie 9.6 Å apart. There, at one mean-value k-point, away from Γ, VASP relaxed ten defect structures with PBEsol, and then, with r²SCAN, the best at each charge that the defect held. A relaxation stops, often at its first step in the second functional, once it is predicted to gain under 4 meV more in the first or 8 meV in the second, and that gain is counted. One that runs out of steps may have up to 50 meV left. The size correction (after Kumagai and Oba) uses a static permittivity of 9.4 to 12.9 by axis.", "Spin–orbit coupling is left out, though it is strong in the 5d shell of Hf, so any level or spin that involves that shell is less sure.", "The remaining notes are on the crystal's structure and ground state.", "In our tests on compounds of Rh, Ir, Pd, Pt or Au with oxygen or a halogen, the gap in r²SCAN was typically 30 to 50% narrower than HSE06's, which may itself be too wide."], "caution": "Some of these results are doubtful; see the notes after them.", "structure": {"cell": {"a": 4.367, "b": 5.727, "c": 5.832, "alpha": 67.9, "beta": 87.1, "gamma": 90.82}, "sites": [["Au", "1a", 0, 0, 0], ["Au", "1e", 0.5, 0.5, 0], ["Au", "1f", 0.5, 0, 0.5], ["Sc", "1g", 0, 0.5, 0.5], ["O", "2i", 0.1793, 0.1435, 0.6517], ["O", "2i", 0.2393, 0.6884, 0.154], ["O", "2i", 0.3172, 0.6549, 0.6745]], "relaxed_in": "r²SCAN", "starting_structure": "a guess, made by putting other elements into another crystal's structure, and relaxing or resizing it with learned potentials"}, "values": {"host_band_gap_eV": 2.54, "stable_charges": [1, 0], "further_charges_may_be_stable": true, "transition_levels": [{"charges": "+1/0", "above_valence_band_eV": null, "below_conduction_band_eV": null}], "formation_energy_with_fermi_level_at_valence_band_top_eV": {"+1": -0.51, "0": null}, "formation_energy_with_fermi_level_in_mid_gap_eV": 0.75, "growth_for_these_energies": {"chemical_potentials_from_elements_at_0_K_eV": {"Hf": -10.84, "Sc": -9.22}, "in_equilibrium_with": ["elemental Au", "solid Sc₂O₃ from the Materials Project", "solid HfO₂ from the Materials Project"]}, "unpaired_electrons": {"+1": 0, "0": 1}}, "ground_state": {"method": "r²SCAN", "program": "our DFT code", "energy_above_hull_meV_per_atom": 0, "magnetic_order": "none"}, "notes_on_the_results": {"notes": ["Aligned by the mean electrostatic potential, HSE06's valence-band top lies 0.84 eV below r²SCAN's, and its conduction-band bottom 0.47 eV above r²SCAN's, whose gap is 1.23 eV with the supercell's settings. These values leave out spin–orbit coupling, which narrows the ground state's gap by 0.02 eV. Unless it is said below, a deep level stays put while those edges move, so its depth changes by that edge's shift.", "The formation energies and levels are from single points in our DFT code with r²SCAN, at the same k-point, on the structures that VASP relaxed: the perfect cell's and the defect's at a charge of +1, and also as the trapped electron distorts it. The elements' energies are our DFT code's too, as the chemical potentials are. The structures, the spins, the orbitals that decide which states count and the relaxation that follows a capture are VASP's. So are r²SCAN's own gap and band edges above.", "It isn't known whether the defect can turn negative.", "At a charge of +1, it has 6 O at 2.07 to 2.09 Å, where Sc had 6 O at 2.08 to 2.13 Å. At a charge of 0 the defect has the localised electron. 39% of its orbital is on one Au, with 35% in all on four O nearby. The Au's 4 bonds to O, of 1.99 to 2.02 Å, lengthen by 0.09 Å.", "By these energies the crystal can't form from O₂ at 1000 K and 1 bar (−1.10 eV for O), so the growth that needs the least of that gas is taken, whether or not it is the best.", "The following capture's numbers are only for information, and aren't settled, since the energy of one of its two charges isn't. At a charge of 0 the defect can capture a hole from the valence-band top, which frees 1.89 eV. The atoms then move, by 1.6 amu^½ Å in mass-weighted distance, and give 0.43 eV to phonons, so the emission peaks at 1.46 eV. Of that relaxation, 0.10 eV is the correction for the cell's size, mostly for the ions' polarisation beyond it. The motion and its forces are only those within the cell. By the forces that set off that motion, the phonons' mean energy is 60 meV, and so the Huang–Rhys factor is 7.2. That makes the band 0.38 eV wide at half its height in the cold, and 0.42 eV at 300 K. The two states' parabolas cross 1.2 eV up, which is the classical barrier to capture without light. Any error in HSE06's gap passes into these energies.", "Where Hf has a partly filled d or f shell, its levels are less sure, since r²SCAN misplaces such a shell. At a charge of −1 the extra electrons spread widely from each of the search's usual starting structures that settled in PBEsol, whose conduction band lies too low. So four distorted starting structures were relaxed again at a k-point where that band lies 0.17 eV higher. None gave a settled structure with those electrons localised in the gap. A DX centre isn't ruled out.", "At a charge of 0 the electron is loosely trapped. In our tests such ones came out up to 1.1 eV deeper than in HSE06, so that charge's energy and levels aren't settled.", "These numbers aren't settled, and are only for information. With the Fermi level at the valence-band top, the formation energy came out at 1.38 eV at a charge of 0. A localised carrier's energy is from an orbital of the distorted cell without it, and moves with its band edge from r²SCAN to HSE06. Counted from the valence-band top, the runs put the level (+1/0) at 1.89 eV.", "With the Fermi level less than 0.51 eV above the valence-band top its energy is below zero, so it would form until it had pushed the Fermi level back.", "Only the nearest neighbours are listed, so longer bonds may be left out. HSE06 often makes so wide a gap too narrow, by a few tenths of an eV or, in the widest, by over 2 eV, so levels may lie further from one edge or both than is given, and one just inside the true gap may be missed. The edges' error also passes into the formation energies of charged states, and of those with a shallow or localised carrier."]}, "run_times": {"this_property": ["Our DFT code, r²SCAN single point (10 atoms, 72 k-points): 9 s on 4 vCPUs (AMD EPYC).", "Our DFT code, HSE06 single point with band energies (10 atoms, 120 k-points, bands at 4 k-points): 76 s on 16 vCPUs (AMD EPYC).", "Our DFT code, r²SCAN single point with band energies (10 atoms, 140 k-points, bands at 4 k-points): 14 s on 4 vCPUs (AMD EPYC).", "Our DFT code, r²SCAN DFPT Γ-point phonons, permittivity and Born charges with their ground state (10 atoms, 180 k-points, further k-points of its own for the field's response): 63 s on 16 vCPUs (AMD EPYC).", "pydefect, finite-size charge corrections, 16 runs: 2 to 4 s each on 4 vCPUs, summing to 38 s.", "Our DFT code, r²SCAN single point, 3 runs (60 atoms, 1 k-point): from 29 s to 39 s (charged cell) on 4 vCPUs (Intel Xeon), summing to 1.7 min.", "Our DFT code, r²SCAN single point with band energies (10 atoms, 140 k-points, bands at 16 k-points): 26 s on 4 vCPUs (Intel Xeon).", "Its runs, timed or not, include those on the perfect crystal, and any on an element, but not those behind its hull of competing phases."]}}